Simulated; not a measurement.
{"property": "XPS core-level shifts at a defect", "host": "rhombohedral LaAlO₃", "formula": "LaAlO3", "space_group": "R-3c", "defect": "a vacancy of La next to an interstitial H", "symbol": "v_La–H_i(-2)", "charge": -2, "series": ["Core-level shifts of the host's atoms around an interstitial guest next to a vacancy of La in rhombohedral LaAlO₃"], "method": "Every value is calculated by DFT, and not measured, in the plane-wave PAW program VASP 6.6.1. The cell has 160 sites, on a lattice from r²SCAN in our DFT code, with one mean-value k-point, a cutoff of 410 eV and the PAW files Al_GW, H, La and O. The start is the lowest state of this charge in an earlier search of many sites, shapes and spins, in r²SCAN and HSE06. Its relaxation is in the meta-GGA r²SCAN, as a closed shell. That state's bonds, charges and core levels are used to choose at most three atoms, within 5.5 Å of the defect. On that structure, r²SCAN, the screened hybrid HSE06 and the GGA PBEsol give each one's binding energy as the difference of two total energies (ΔSCF), without and with a whole core hole. Its electron leaves the cell, the valence electrons relax, and the atoms and the other core electrons are held. The hole has no spin, and there is no spin–orbit coupling. Such an energy holds a constant of the PAW file, so only its shift is given, from a reference in the same supercell. Our own code aligns each cell with the perfect one by its far atoms' core levels, and takes out the potential of a charged defect's images, as Kumagai and Oba's point charges (Phys. Rev. B 89, 195205) in the crystal's calculated static permittivity. Bader charges are from critic2, with the smooth valence density summed in the whole density's basins, so they can differ from all-electron ones. The warm-ups start from neutral atoms' density, which in a charged cell draws a harmless warning from VASP's mixer (BRMIX).", "definitions": "A positive shift is to a higher binding energy. It's that between two peaks of one sample, with one Fermi level, in the limit of few defects. A defect that moves the Fermi level also moves all the peaks together, which isn't counted. A charged defect's own potential is counted, with no screening by free carriers or by a nearby defect of the other sign. The initial-state part is from the Kohn–Sham core level in the ground state, and the screening part is the rest, which is negative where the electrons screen the hole better than at the reference. The final state is the one that an SCF with a closed shell reached, and there are no satellites, widths or intensities. Few atoms lie beside a dilute defect, so a shift doesn't show that its peak could be seen. A small v is a vacancy.", "lab_check": "This method missed its lab check, whose mark was a mean miss of 25%. On 36 shifts of a host's atom with one or two known bonds changed, r²SCAN's mean miss was 0.63 eV, or 56% of the measured shifts' mean size (59% in HSE06 and 52% in PBEsol). Of the 34 that were measured at 0.3 eV or more, it gave 33 the right sign and 1 almost no shift, but it gave the smaller shift of Si–H in silicon the wrong sign. All are lines of O, C, Si, Ge or As, so no metal's line was checked, and none was measured at a lone defect in a bulk crystal. They are of the same bond at a surface, at an interface or in a film, where its strain, screening and charge differ. Our shift was too large in 13 of the 14 where our defect was charged (mostly O–H), and too small in 15 of the 22 where it was neutral. On 6 shifts between two forms of a guest, mostly in heavily doped or implanted samples, r²SCAN's mean miss was 2.55 eV (89%), with every sign right. Most of that miss is from two shifts in SiO₂ between forms of opposite charge, which it made about 2.5 times too large.", "known_error": "In our tests in r²SCAN, a cell about twice as large moved 35 shifts at 16 charged defects by a mean 0.02 eV (1.5% of their mean size) and at most 0.08, and 12 shifts at 6 neutral ones by a mean 0.04 eV (6%) and at most 0.15, at a deep defect in silicon. A cutoff of 600 eV with harder PAW files for the light elements moved 20 shifts by a mean 0.01 eV (0.7%). Like atoms' core levels in the perfect cells differ by up to 0.04 eV, and mostly by under 0.01, so a shift of under 0.1 eV means little. Searching 61 defects again, with three times the random moves, found a lower state at 7 of their 183 stable charges (4%).", "notes": ["H has no core level.", "In our tests on a few gas molecules, the frozen core of this PAW file for Al put two Al 2p shifts a mean 0.15 eV (12%) off all-electron ΔSCF's in PySCF."], "lines": [{"line": "O 1s", "atom": "O2", "which": "an O that is bonded to H, and is on or near a site of its own, 1.0 Å from the nearest part of the defect", "neighbours_in_r²SCAN": "1 H at 0.97 Å, 2 Al at 1.99 Å and 3 La at 2.72 to 3.13 Å", "Bader_charge_in_r²SCAN_e": -1.49, "against": "the line of O in the perfect crystal", "shift_eV": {"r²SCAN": 2.25, "HSE06": 2.23, "PBEsol": 2.07}, "agreement_between_methods": "The three methods agree on the sign. They span 0.18 eV, or 8% of their mean size.", "parts_in_r²SCAN_eV": {"initial_state": 1.43, "screening": 0.82}, "alignment_and_images_included_in_r²SCAN_eV": -0.45, "reference_sites_in_r²SCAN": [{"neighbours": "2 Al at 1.90 Å and 4 La at 2.52 to 2.85 Å", "Bader_charge_e": -1.55}]}, {"line": "O 1s", "atom": "O9", "which": "of the O at and around the defect, the one with the largest negative initial-state shift, which is on or near a site of its own, 2.7 Å from the nearest part of the defect", "neighbours_in_r²SCAN": "2 Al at 1.87 Å and 3 La at 2.54 to 2.66 Å", "Bader_charge_in_r²SCAN_e": -1.56, "against": "the line of O in the perfect crystal", "shift_eV": {"r²SCAN": -0.46, "HSE06": -0.48, "PBEsol": -0.44}, "agreement_between_methods": "The three methods agree on the sign. They span 0.04 eV, or 9% of their mean size.", "parts_in_r²SCAN_eV": {"initial_state": -0.55, "screening": 0.09}, "alignment_and_images_included_in_r²SCAN_eV": -0.44, "reference_sites_in_r²SCAN": [{"neighbours": "2 Al at 1.90 Å and 4 La at 2.52 to 2.85 Å", "Bader_charge_e": -1.55}]}, {"line": "Al 2p", "atom": "Al17", "which": "of the Al at and around the defect, the one with the largest initial-state shift, which is on or near a site of its own, 3.2 Å from the nearest part of the defect", "neighbours_in_r²SCAN": "6 O at 1.87 to 1.94 Å", "Bader_charge_in_r²SCAN_e": 2.52, "against": "the line of Al in the perfect crystal", "shift_eV": {"r²SCAN": -0.23, "HSE06": -0.24, "PBEsol": -0.21}, "agreement_between_methods": "The three methods agree on the sign. They span 0.03 eV, or 13% of their mean size.", "parts_in_r²SCAN_eV": {"initial_state": -0.24, "screening": 0.01}, "alignment_and_images_included_in_r²SCAN_eV": -0.44, "reference_sites_in_r²SCAN": [{"neighbours": "6 O at 1.90 Å", "Bader_charge_e": 2.52}]}], "structure_in_r²SCAN": {"shape": "One H lies between the sites, with 1 O at 0.97 Å. A 12-fold site of La is empty, 1.30 Å from the H.", "largest_force_eV_per_Å": 0.01, "triplet_above_the_closed_shell_at_this_structure_and_k_point_eV": 4.53, "nearest_and_most_shifted_atoms": {"columns": "atom, x, y and z (Å from the defect's middle), Bader charge (e), and initial-state shift (eV; Al 2p, La 3d and O 1s) from its own site in the perfect crystal, or for one of the defect's own atoms from its reference", "rows": ["H1 0.324 -0.562 0.000 +0.66 –", "O2 0.812 -1.405 0.000 -1.49 +1.43", "Al3 -0.378 -2.538 1.126 +2.51 -0.03", "Al4 2.387 -0.941 -1.126 +2.51 -0.03", "O5 -0.467 -1.094 2.329 -1.55 -0.37", "O6 1.183 -0.142 -2.330 -1.55 -0.37", "O7 -1.821 -1.916 0.084 -1.55 -0.35", "O8 2.571 0.618 -0.083 -1.55 -0.35", "O9 1.002 2.923 0.047 -1.56 -0.55", "O10 -3.033 0.595 -0.047 -1.56 -0.55", "O11 -0.421 2.146 -2.234 -1.55 -0.51", "O12 -1.648 1.438 2.235 -1.55 -0.51", "O13 -1.615 -0.396 -2.252 -1.55 -0.42", "O14 1.152 1.202 2.253 -1.55 -0.42", "O15 -1.780 3.083 0.000 -1.55 -0.31", "La16 -0.358 -2.501 -2.198 +2.15 -0.22", "Al17 -0.318 3.610 -1.078 +2.52 -0.24"]}, "primitive_cell_Å": ["-2.6844 1.5498 4.3704", "-2.6844 -1.5498 -4.3704", "0.0000 -3.0997 4.3704"], "supercell_matrix": [[-1, 1, -1], [-1, 1, 3], [3, 1, -1]], "nearest_image_Å": 13.1}, "run_times": ["r²SCAN relaxation in VASP, with core levels and a triplet's single point (160 atoms): 2,961 s on 16 vCPUs (AMD EPYC).", "r²SCAN relaxation of the perfect cell in VASP, with core levels (160 atoms): 335 s on 16 vCPUs (Intel Xeon).", "r²SCAN single point in VASP, and its Bader charges in critic2, 2 runs (160 atoms): 338 to 670 s each on 16 vCPUs (AMD EPYC, Intel Xeon).", "r²SCAN single points without a core hole and with each, in VASP, from a semilocal warm-up, 3 runs (160 atoms): 584 to 5,499 s each on 16 vCPUs (AMD EPYC, Intel Xeon).", "HSE06 single point without a core hole, in VASP, from a semilocal warm-up, 2 runs (160 atoms): 1,939 to 2,303 s each on 16 vCPUs (AMD EPYC).", "HSE06 single point with a core hole, in VASP, from a semilocal warm-up, 5 runs (160 atoms): 1,308 to 2,111 s each on 16 vCPUs (AMD EPYC, Intel Xeon).", "PBEsol single points without a core hole and with each, in VASP, from a semilocal warm-up, 3 runs (160 atoms): 439 to 623 s each on 16 vCPUs (AMD EPYC).", "PBEsol single point without a core hole, in VASP, from a semilocal warm-up (160 atoms): 353 s on 16 vCPUs (AMD EPYC)."]}